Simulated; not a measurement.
{"formula": "Cs3GaSe3", "space_group": "P2_1/c", "property": "spin–orbit splittings at the band edges", "method": {"name": "r²SCAN with spin–orbit coupling", "program": "dft", "known_error": "In our tests on 11 semiconductors with no atom heavier than tellurium, r²SCAN's split-off energies were typically 5% under the measured ones (in Carrier and Wei, arXiv:cond-mat/0403409), while its gaps are usually too narrow, and its spin splittings have had only one test against measurement (Sakano et al., arXiv:1205.3005)."}, "notes": ["The bands, and so the gap, were made self-consistent with spin–orbit coupling, with no atom moved.", "The crystal has an inversion, which with time reversal keeps every level twofold, so no band's spins are split.", "Coordinates of k are in the reciprocal axes of the conventional cell.", "The remaining notes are on the crystal's structure and ground state.", "The gap in r²SCAN+rVV10 is typically 20 to 30% too narrow, by our tests."], "values": {"r²SCAN_gap_without_the_coupling_eV": 2.81, "r²SCAN_gap_with_the_coupling_eV": 2.78, "valence_top_at": "near k = (0.17, 0, −0.5)", "conduction_bottom_at": "Γ", "valence_spin_splitting_meV": 0, "valence_spin_splitting_coefficient_α_eV_Å": 0, "conduction_spin_splitting_meV": 0, "conduction_spin_splitting_coefficient_α_eV_Å": 0}, "structure": {"cell": {"a": 8.475, "b": 13.57, "c": 11.113, "beta": 125.89}, "sites": [["Cs", "4e", 0.1198, 0.1274, 0.4903], ["Cs", "4e", 0.1434, 0.0813, 0.8838], ["Cs", "4e", 0.3719, 0.6885, 0.5846], ["Ga", "4e", 0.4299, 0.0583, 0.3392], ["Se", "4e", 0.147, 0.1608, 0.1956], ["Se", "4e", 0.3643, 0.6065, 0.8925], ["Se", "4e", 0.3896, 0.5592, 0.2632]], "relaxed_in": "r²SCAN+rVV10", "starting_structure": "a calculated one from the Materials Project"}, "ground_state": {"method": "r²SCAN+rVV10", "program": "dft", "energy_above_hull_meV_per_atom": 0, "magnetic_order": "none"}, "notes_on_the_results": {"notes": ["Without the coupling, neither edge is a threefold level that lies clear of the other bands, so no split-off energy is given."]}, "run_times": {"this_property": ["r²SCAN single point (28 atoms, 12 k-points): 38 s on 4 vCPUs (Intel Xeon).", "r²SCAN single point (28 atoms, 40 k-points): 14 s on 16 vCPUs (AMD EPYC).", "r²SCAN single point with band energies, 3 runs (28 atoms, 12 k-points): from 21 s (bands at 14 k-points) to 31 s (bands at 78 k-points) on 16 vCPUs (AMD EPYC), summing to 74 s.", "r²SCAN+SOC single point with band energies (28 atoms, 12 k-points, with a search for the band edges over many further k-points): 45 s on 16 vCPUs (AMD EPYC).", "Together these used 38 vCPU-minutes."]}}